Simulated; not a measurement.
{"material": "amorphous Y₀.₈Mg₀.₂O₁.₄ on GaN", "family": "amorphous insulators on GaN and silicon carbide", "design": {"channel": "GaN", "host": "Y", "guest": "Mg", "share": 0.2, "nitrogen": 0}, "what": "one cell of amorphous Y₀.₈Mg₀.₂O₁.₄", "formula": "Mg9Y36O63", "method": "Quenched from the melt with the learned potential PET-MAD, which also gave the vibrations, and relaxed with its cell in r²SCAN (our DFT code). The gap with vibrations is from one snapshot, so its difference from the gap at rest is noisy. A gap is at Γ. It passes over one filled level for every 20 anions, and up to as many empty ones that are spread over fewer than ten atoms. The optical permittivity is from r²SCAN in VASP.", "check_against_measurements": {"summary": "Barriers for holes were compared with 18 photoemission values from three groups, mostly of simple oxides on GaN. A change of insulator within one group's values was 0.63 eV off, against 1.03 eV for predicting no change, but among the metal oxides alone it was hardly better than predicting no change. Barriers for electrons failed the same check (1.6 eV off, no better than no change), and oxynitrides, the interface's own dipole and the other properties are unchecked.", "properties": {"barrier for holes": {"bar": "missed, with an error in a change of 0.63 eV, where 0.5 was allowed and predicting no change gives 1.03", "least_change_taken_as_resolved": "0.65 eV"}}, "failed": {"barrier for electrons": "an error in a change of 1.63 eV, against a bar of 0.50 and 1.60 for predicting no change"}}, "known_limit": "Against 12 measured cases on GaN and SiC, ten of this method's conduction edges were within about 0.8 eV, as often high as low. MgO's was about 3 eV too low, and that of an oxide of Al and Ti 1.5 eV too high. So a change in the barrier for electrons between insulators was no better than predicting none.", "caveats": ["By our own rule, a cell is partly crystallised if its cations' strongest Bragg peak is over half a perfect crystal's. Glassy ones have 0.15 to 0.4 of it, and some lie between.", "The hybrid's gaps of these glasses can miss those of real films by about 2 eV either way. Silica's is 9.9 eV against a measured 8.9 (Afanas'ev and Stesmans, 2000), and MgO's barriers on GaN are 2.3 eV for holes and 0.1 for electrons, against a measured 1.2 and 2.8 (Supardan and colleagues, 2019)."], "quench_ps": 13.8, "partly_crystallised": false, "density_g_cm3": 4.709, "optical_permittivity_zz": 3.712, "gap_ev": {"r2scan": 3.747, "hse06": 4.72, "dielectric_dependent_pbe0": 5.626, "dielectric_dependent_pbe0_with_vibrations": 5.45}, "cations": {"Mg": {"anions_around": 4.222, "median_bond_angstrom": 1.997}, "Y": {"anions_around": 6.111, "median_bond_angstrom": 2.289}}, "largest_force_left_ev_angstrom": 0.019, "structure_from_learned_potential": {"lattice_angstrom": [[11.645, 0.0, 0.0], [0.0, 11.645, 0.0], [0.0, 0.0, 11.645]], "sites_fractional": [["O", 0.0027, 0.1689, 0.7923], ["Mg", 0.335, 0.42, 0.3184], ["O", 0.9813, 0.3933, 0.6722], ["O", 0.3268, 0.5548, 0.9383], ["Y", 0.2943, 0.382, 0.0013], ["Mg", 0.83, 0.4084, 0.3185], ["O", 0.2446, 0.2762, 0.6224], ["Y", 0.943, 0.3568, 0.853], ["Mg", 0.9779, 0.543, 0.1251], ["O", 0.7535, 0.1735, 0.6549], ["O", 0.5816, 0.9503, 0.0652], ["Y", 0.156, 0.1742, 0.906], ["Y", 0.8323, 0.0893, 0.8124], ["O", 0.3598, 0.2664, 0.4147], ["O", 0.6278, 0.9028, 0.7841], ["O", 0.2073, 0.2388, 0.0847], ["Y", 0.4148, 0.8828, 0.1805], ["Y", 0.3827, 0.191, 0.7325], ["O", 0.6755, 0.4801, 0.0613], ["O", 0.4723, 0.3623, 0.6821], ["O", 0.9431, 0.4347, 0.4429], ["O", 0.5878, 0.0843, 0.4479], ["O", 0.0921, 0.1435, 0.2792], ["O", 0.1243, 0.0186, 0.0145], ["O", 0.776, 0.2618, 0.8878], ["Y", 0.6607, 0.6441, 0.1718], ["Y", 0.661, 0.7511, 0.6702], ["O", 0.7833, 0.4578, 0.7826], ["O", 0.9461, 0.9539, 0.1705], ["O", 0.6493, 0.3727, 0.2973], ["O", 0.0051, 0.1376, 0.5148], ["O", 0.7371, 0.6443, 0.5297], ["O", 0.9219, 0.9523, 0.7253], ["Y", 0.1609, 0.4306, 0.685], ["Y", 0.075, 0.0301, 0.6645], ["Y", 0.7589, 0.5923, 0.9055], ["Y", 0.2181, 0.8869, 0.9122], ["O", 0.2255, 0.0328, 0.4914], ["O", 0.4874, 0.7144, 0.1177], ["O", 0.8313, 0.2286, 0.357], ["Y", 0.655, 0.184, 0.3056], ["O", 0.0342, 0.7783, 0.9523], ["Y", 0.5037, 0.1134, 0.9914], ["Y", 0.4014, 0.0867, 0.4311], ["O", 0.6939, 0.8895, 0.5492], ["O", 0.4564, 0.7216, 0.6183], ["O", 0.2206, 0.8981, 0.2484], ["O", 0.7228, 0.7415, 0.0253], ["Y", 0.6399, 0.4993, 0.4445], ["Mg", 0.9665, 0.0539, 0.0418], ["O", 0.2446, 0.5092, 0.5332], ["Y", 0.3327, 0.8825, 0.6537], ["Y", 0.8746, 0.7159, 0.3896], ["Mg", 0.1643, 0.8944, 0.4109], ["O", 0.1435, 0.372, 0.8685], ["O", 0.8465, 0.9731, 0.9562], ["Y", 0.1229, 0.6088, 0.9292], ["Y", 0.0672, 0.3094, 0.1802], ["O", 0.0016, 0.6574, 0.2501], ["Y", 0.7633, 0.911, 0.1157], ["O", 0.2361, 0.7813, 0.5144], ["O", 0.7377, 0.7913, 0.2698], ["Y", 0.7799, 0.3109, 0.0641], ["Y", 0.1056, 0.5409, 0.3984], ["O", 0.9589, 0.2226, 0.0336], ["O", 0.7621, 0.5681, 0.3128], ["O", 0.4662, 0.8263, 0.3589], ["Y", 0.551, 0.8149, 0.9302], ["Y", 0.8774, 0.2749, 0.5385], ["O", 0.7442, 0.0244, 0.2713], ["O", 0.7283, 0.3966, 0.5675], ["Mg", 0.5599, 0.3867, 0.1539], ["O", 0.905, 0.4044, 0.1741], ["O", 0.3549, 0.9851, 0.0236], ["O", 0.1554, 0.8592, 0.721], ["Y", 0.1652, 0.2204, 0.4492], ["Mg", 0.9106, 0.8342, 0.8452], ["Y", 0.2355, 0.0734, 0.1652], ["Mg", 0.1244, 0.7191, 0.6293], ["Y", 0.8662, 0.545, 0.627], ["Y", 0.3265, 0.6123, 0.1276], ["O", 0.1858, 0.6104, 0.7506], ["O", 0.4145, 0.065, 0.2449], ["O", 0.9946, 0.8774, 0.3918], ["Y", 0.6563, 0.3219, 0.7353], ["Y", 0.3995, 0.6238, 0.7781], ["O", 0.0036, 0.6483, 0.533], ["O", 0.9411, 0.5278, 0.9573], ["Y", 0.0734, 0.8144, 0.1596], ["O", 0.5811, 0.6512, 0.8293], ["O", 0.6124, 0.2273, 0.1098], ["O", 0.3613, 0.2294, 0.9155], ["O", 0.4566, 0.4979, 0.4314], ["Mg", 0.3775, 0.3865, 0.5427], ["Y", 0.9327, 0.0491, 0.3384], ["O", 0.2722, 0.5979, 0.305], ["O", 0.1644, 0.3734, 0.3317], ["O", 0.8283, 0.6996, 0.7636], ["Y", 0.6356, 0.9051, 0.382], ["O", 0.4334, 0.0393, 0.6205], ["O", 0.1441, 0.4937, 0.0924], ["Y", 0.3741, 0.6728, 0.4477], ["Y", 0.6194, 0.0361, 0.6444], ["O", 0.401, 0.4295, 0.1578], ["O", 0.237, 0.0592, 0.7818], ["O", 0.2263, 0.7503, 0.0554], ["O", 0.561, 0.15, 0.8075], ["O", 0.3769, 0.8037, 0.8319]]}, "structure_after_r2scan": {"lattice_angstrom": [[11.454, -0.304, -0.276], [-0.304, 11.568, 0.222], [-0.276, 0.222, 11.801]], "sites_fractional": [["O", 0.9986, 0.1648, 0.7927], ["Mg", 0.3891, 0.3813, 0.309], ["O", 0.9583, 0.3929, 0.6776], ["O", 0.3134, 0.5789, 0.94], ["Y", 0.31, 0.3929, 0.9808], ["Mg", 0.8672, 0.4011, 0.334], ["O", 0.2329, 0.2909, 0.6195], ["Y", 0.9384, 0.3404, 0.8534], ["Mg", 0.9744, 0.5505, 0.1234], ["O", 0.7529, 0.1646, 0.6586], ["O", 0.5862, 0.9525, 0.0565], ["Y", 0.1645, 0.1764, 0.8968], ["Y", 0.8191, 0.0664, 0.8189], ["O", 0.3564, 0.2503, 0.4266], ["O", 0.6494, 0.9067, 0.7871], ["O", 0.2202, 0.2517, 0.0702], ["Y", 0.4149, 0.8866, 0.1729], ["Y", 0.3785, 0.193, 0.713], ["O", 0.6821, 0.4772, 0.0681], ["O", 0.4837, 0.3541, 0.6542], ["O", 0.0116, 0.3805, 0.4429], ["O", 0.5823, 0.0711, 0.4441], ["O", 0.0957, 0.1569, 0.2743], ["O", 0.1271, 0.0216, 0.0118], ["O", 0.7715, 0.2423, 0.8934], ["Y", 0.6586, 0.6335, 0.1777], ["Y", 0.6595, 0.7507, 0.6729], ["O", 0.7621, 0.453, 0.791], ["O", 0.9561, 0.9482, 0.1804], ["O", 0.5706, 0.3542, 0.3046], ["O", 0.9968, 0.1271, 0.509], ["O", 0.7218, 0.6398, 0.533], ["O", 0.9154, 0.9435, 0.7362], ["Y", 0.1399, 0.4387, 0.6624], ["Y", 0.0642, 0.0254, 0.6639], ["Y", 0.7466, 0.5838, 0.9116], ["Y", 0.2226, 0.8917, 0.9164], ["O", 0.2143, 0.0276, 0.5089], ["O", 0.4938, 0.7154, 0.1354], ["O", 0.8077, 0.2408, 0.3651], ["Y", 0.6333, 0.1759, 0.2969], ["O", 0.0501, 0.7628, 0.9636], ["Y", 0.5106, 0.1197, 0.9794], ["Y", 0.389, 0.0657, 0.4229], ["O", 0.6936, 0.8897, 0.5551], ["O", 0.4532, 0.741, 0.6242], ["O", 0.2195, 0.9261, 0.2659], ["O", 0.7241, 0.7337, 0.0322], ["Y", 0.6334, 0.4787, 0.4428], ["Mg", 0.9736, 0.0557, 0.0502], ["O", 0.2507, 0.5268, 0.5316], ["Y", 0.3162, 0.8927, 0.6534], ["Y", 0.8779, 0.7067, 0.3931], ["Mg", 0.1541, 0.8966, 0.4187], ["O", 0.1402, 0.3842, 0.8613], ["O", 0.8555, 0.9585, 0.967], ["Y", 0.1119, 0.5899, 0.9159], ["Y", 0.0893, 0.3243, 0.1695], ["O", 0.9961, 0.6588, 0.2513], ["Y", 0.7676, 0.9041, 0.1252], ["O", 0.2292, 0.7819, 0.5185], ["O", 0.7334, 0.7789, 0.2774], ["Y", 0.7933, 0.3136, 0.0632], ["Y", 0.1264, 0.5406, 0.3835], ["O", 0.9658, 0.2267, 0.0364], ["O", 0.7683, 0.5394, 0.3243], ["O", 0.4579, 0.8492, 0.3618], ["Y", 0.5624, 0.8177, 0.9279], ["Y", 0.8777, 0.2614, 0.546], ["O", 0.7453, 0.0222, 0.2707], ["O", 0.7411, 0.3921, 0.5663], ["Mg", 0.5601, 0.3795, 0.1416], ["O", 0.9205, 0.4025, 0.1854], ["O", 0.3556, 0.0108, 0.0231], ["O", 0.1421, 0.853, 0.7234], ["Y", 0.1574, 0.2358, 0.4427], ["Mg", 0.9191, 0.8257, 0.8578], ["Y", 0.2456, 0.0872, 0.1612], ["Mg", 0.1117, 0.7178, 0.6235], ["Y", 0.8477, 0.5455, 0.6443], ["Y", 0.3207, 0.6143, 0.1367], ["O", 0.1777, 0.6088, 0.7416], ["O", 0.43, 0.0839, 0.2385], ["O", 0.9819, 0.8762, 0.4112], ["Y", 0.6555, 0.3082, 0.7287], ["Y", 0.3838, 0.6425, 0.7762], ["O", 0.995, 0.6221, 0.5317], ["O", 0.9277, 0.506, 0.9623], ["Y", 0.0929, 0.8133, 0.1653], ["O", 0.5733, 0.6527, 0.8329], ["O", 0.6208, 0.2308, 0.1032], ["O", 0.3698, 0.2488, 0.8937], ["O", 0.449, 0.5118, 0.4206], ["Mg", 0.3673, 0.3971, 0.5343], ["Y", 0.9346, 0.0485, 0.3392], ["O", 0.2547, 0.6587, 0.2983], ["O", 0.2073, 0.3901, 0.3129], ["O", 0.8297, 0.6922, 0.7735], ["Y", 0.6407, 0.8993, 0.3859], ["O", 0.4279, 0.0427, 0.6128], ["O", 0.1419, 0.5133, 0.0921], ["Y", 0.3732, 0.6868, 0.4506], ["Y", 0.6134, 0.0314, 0.635], ["O", 0.407, 0.4394, 0.1412], ["O", 0.2354, 0.0587, 0.7793], ["O", 0.262, 0.7897, 0.0806], ["O", 0.5537, 0.1426, 0.7971], ["O", 0.3792, 0.8184, 0.8351]]}, "run_times": ["r²SCAN and HSE06 on the channel's crystal in our DFT code (4 atoms): 11 s on 16 vCPUs (Intel Xeon).", "melt, quench and vibrations of the glass with PET-MAD, 6 runs (108 atoms): 1,664 to 1,764 s each on 4 vCPUs (AMD EPYC).", "r²SCAN relaxation of the glass in our DFT code, 6 runs (108 atoms): 193 to 602 s each on 16 vCPUs (AMD EPYC, Intel Xeon).", "levels of the glass in our DFT code, once with HSE06 and twice with dielectric-dependent PBE0, 6 runs (108 atoms): 225 to 496 s each on 16 vCPUs (AMD EPYC, Intel Xeon).", "melt and quench of the insulator on the channel with PET-MAD, 10 runs (285 atoms): 675 to 1,600 s each on 16 vCPUs (AMD EPYC, Intel Xeon).", "r²SCAN relaxation of the stack in our DFT code, 10 runs (375 atoms): 264 to 811 s each on 16 vCPUs (AMD EPYC, Intel Xeon)."]}